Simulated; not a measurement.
{"formula": "HgCdTe2", "space_group": "P-4m2", "property": "barrier to an ion's migration", "of": {"ion": "Cd", "charge": 2, "mechanism": "vacancy", "path": "the easiest that leads in all three directions"}, "method": {"name": "r²SCAN+rVV10 in a supercell, on paths from nudged elastic bands in the learned potential PET-MAD", "program": "The DFT code, with UPET 0.3.1 and ASE 3.30 for the paths", "known_error": "For doubly charged ions in crystals without moments we have compared only four barriers with measurements, which plain r²SCAN missed by 0.1 to 0.3 eV, three of them too low."}, "notes": ["The barrier is the least energy, above the lowest form of one isolated vacancy, at which the hops that were found join into one network in three directions. The energy to make the vacancy, its binding to other defects, and zero-point motion are left out.", "The supercell has 64 atoms and repeats every 13.1 Å, with the crystal's lattice held. The vacancy is made by removing Cd²⁺, against a uniform background charge, so no polaron goes with it.", "The potential's own values and the size corrections come from structures that the learned potential PET-MAD relaxed and DFT didn't. The potential was trained on r²SCAN, and has no notion of charge.", "Each energy has its own size correction, for the strain between the defect and its periodic copies, which the potential finds in a cell of 320 atoms. By a sum over point charges, the charge's interaction with its copies makes the barrier too high by about 1.6 eV divided by the static permittivity, which wasn't calculated.", "The search follows a limited number of forms and hops, and can miss a lower path.", "Fixed settings of the search for hops, unless a run says otherwise: BFGS relaxes the defect's forms to 0.015 eV/Å or for 150 steps, whichever comes first. A band starts with 5 to 9 images between its ends, and has springs of 1 eV/Å² and the improved tangent. FIRE moves it to 0.3 eV/Å or for 25 steps, and then, with its top image climbing and looser limits for the others, to 0.04 eV/Å or for 80 steps. A band that passes a resting place is split there. A top image that hasn't settled is then moved on its own, by BFGS. A hop is given up if its ends relax to other places, if over 0.12 eV/Å is left on its top image, or if an atom jumps over 2.2 Å between images. In a larger cell BFGS relaxes each form and saddle to 0.01 eV/Å or for 110 steps, with a saddle kept from moving along its band. Any band still running 120 minutes into the search is stopped, and so is any relaxation at 180 minutes.", "Fixed settings of DFT's correction of a hop: it takes up to 10 quasi-Newton steps, which start from the potential's force constants and move no atom over 0.2 Å. They end once the next is predicted to change the energy by under 0.02 eV, or 0.06 after the last that is allowed, and that change is added. A saddle whose first forces reach 0.15 eV/Å (rms) is also tested by a step off it, if any step is left.", "The values leave out spin–orbit coupling.", "The remaining notes are on the crystal's structure and ground state.", "The ground state's two gaps alone don't show whether spin–orbit coupling has inverted the bands.", "With spin–orbit coupling a gap in r²SCAN+rVV10 is usually too narrow, unless the bands are inverted, so it needn't be nearer the real one than the gap without."], "caution": "Some of these results are doubtful; see the notes after them.", "values": {"barrier_in_all_three_directions_by_its_own_sites_alone_eV": 1.08, "hops_calculated_in_DFT": [{"between": "two Cd sites", "length_Å": 9.22, "direction": "along ⟨111⟩", "saddle_above_the_lowest_form_eV": 1.08}], "neighbours_of_the_moving_ion": {"at_the_limiting_saddle": "2 Te at 2.68 Å and 1 Hg at 2.94 Å", "nearest_other_atom_there": "Te at 3.73 Å", "nearest_Te_there_had_they_not_moved": "2.37 Å", "nearest_Te_when_it_is_on_its_lattice_site": "4 at 2.82 Å"}, "size_correction_in_the_barrier_eV": -0.03, "by_the_learned_potential_alone": {"barrier_in_all_three_directions_by_its_own_sites_alone_eV": 1.27, "energies_along_the_limiting_hop_without_size_correction_eV": [0.0, 0.43, 1.15, 1.26, 1.2, 1.22, 1.26, 1.29, 1.3, 1.29, 1.27, 1.23, 1.21, 1.26, 1.13, 0.42, 0.0], "limiting_hop_bows_by_Å": 1.2}}, "structure": {"cell": {"a": 4.615, "c": 6.511}, "sites": [["Hg", "1a", 0, 0, 0], ["Cd", "1c", 0.5, 0.5, 0.5], ["Te", "2g", 0, 0.5, 0.2511]], "relaxed_in": "r²SCAN+rVV10", "starting_structure": "an ordered model of a disordered alloy, made by putting other elements into a structure from the Materials Project or the Crystallography Open Database and relaxing it with the learned potential PET-OMat"}, "ground_state": {"method": "r²SCAN+rVV10", "program": "dft", "energy_above_hull_meV_per_atom": 5, "magnetic_order": "none"}, "notes_on_the_results": {"notes": ["Only hops between Cd's own sites were tried, and the limiting one is 9.22 Å long, while Hg has like sites 4.61 Å from them. A path by way of those is probably lower, so this needn't be Cd's real barrier. In three zinc-blende alloys, an ion's barrier by such long hops was 1.7 to 2.3 times that by short ones, at a composition where it had most of the sites.", "For the vacancy, DFT's energy is that of a structure which the potential relaxed and DFT didn't, since DFT's forces on it were already small.", "In the potential, and before any correction for the cell's size, the limiting hop has a resting place on the way, 0.10 eV below the saddle.", "On the potential's vacancy and saddle, r²SCAN+rVV10 found forces of 0.05 eV/Å (rms). Relaxing the saddle in r²SCAN+rVV10 moved atoms by up to 0.11 Å. That took 1 step for the saddle.", "The easiest path, which crosses the crystal in the ab plane, takes 0.99 eV, by a calculation that rests partly on structures which only the potential relaxed.", "To the potential this lattice is squeezed, with a mean pressure of 0.8 GPa, which can shift its own values.", "In the supercell the potential has 1.10 eV for the saddle that limits its own easiest path, and on the same structures, with no atom moved, a second potential, PET-OMat, has 1.00 eV.", "The remaining notes are on the crystal's structure and ground state.", "In r²SCAN+rVV10, a gap as narrow as this crystal's is often half the real one, or less."]}, "run_times": {"this_property": ["The learned potential PET-MAD, relaxations and nudged elastic bands for a vacancy's hops (63 atoms, at least 5 paths, minima and saddles relaxed again with 319 atoms): 3.9 min on 16 vCPUs (AMD EPYC).", "The learned potential PET-MAD, finite-difference Hessian to precondition DFT's steps, 2 runs (63 atoms): 34 to 40 s each on 4 vCPUs (AMD EPYC).", "r²SCAN+rVV10 single point, 3 runs (63 atoms, 4 k-points, charged cell): 24 to 32 s each on 16 vCPUs (AMD EPYC), summing to 82 s.", "Together these used 89 vCPU-minutes."]}}